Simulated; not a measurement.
{"formula": "BaCaMnTe3", "space_group": "Cmcm", "property": "phonon spectrum", "method": {"name": "harmonic phonons by finite displacements in r²SCAN+rVV10", "program": "Our DFT code for the forces and phonopy 4.13 for the interpolation, with our own scripts for the force constants and sums", "known_error": "In our tests of r²SCAN, 11 of 136 crystals with a measured structure had an imaginary mode, and in 7 crystals whose lowest mode was at 20i to 73i cm⁻¹, VASP's lay within 9 cm⁻¹ of it."}, "notes": ["The force constants are from frozen waves at 8 distinct wavevectors, on a superlattice that is at least 9 Å across.", "Its magnetic state has less symmetry than its space group, as has any distortion that comes with it, which can split modes, and where it makes two kinds of one named point, the softer is listed.", "The LO–TO splitting is from Born charges and ε∞ found by perturbation theory in our DFT code with PBEsol+U, on the crystal as relaxed in PBEsol+U, with a U of 3.9 eV on Mn, so the longitudinal modes and the highest frequency are less sure than the rest.", "The optical frequencies at Γ are without the shift of the longitudinal modes.", "The zone's boundary is listed only where a wave doubles the cell.", "The dispersion's lines are in the reciprocal axes of the conventional cell, and run from Γ up to the wave that doubles the primitive cell. A point with * is interpolated, which is least sure for the lowest branches, and can make a real mode imaginary. At ζ = 0 the longitudinal modes have their shift for that direction. On a superlattice under 10 Å across, a low mode with * can be off by half or more, as one was in our test of HfVGe. The moments make some equivalent directions unlike. Each line is only one of those, and its indices don't say which.", "A negative frequency is an imaginary one.", "Wavevectors q are in the reciprocal axes of the conventional cell. After ≡ comes the shortest equivalent one.", "The values leave out spin–orbit coupling.", "The remaining notes are on the crystal's structure and ground state.", "Without a U, the gap in r²SCAN+rVV10 of a compound with moments on an open d shell can be several times too narrow.", "With spin–orbit coupling a gap in r²SCAN+rVV10 is usually too narrow, so it needn't be nearer the real one than the gap without.", "r²SCAN+rVV10 can choose the wrong magnetic order, or give one to a crystal that really has none."], "caution": "Some of these results are doubtful; see the notes after them.", "values": {"has_imaginary_modes": true, "most_imaginary_frequency_cm-1": -11, "most_imaginary_at": "q = (1, 0, 0) ≡ (0, 1, 0)", "highest_frequency_cm-1": 225, "optical_frequencies_at_gamma_cm-1": [29, 42, 46, 47, 58, 69, 75, 78, 78, 80, 81, 82, 86, 86, 91, 94, 96, 106, 113, 114, 119, 156, 157, 159, 162, 168, 170, 191, 194, 195, 203, 211, 220], "highest_longitudinal_frequency_at_gamma_cm-1": 225, "frequencies_at_zone_boundary_cm-1": {"q = (1, 0, 0) ≡ (0, 1, 0)": [-11, 34, 40, 43, 53, 55, 56, 58, 58, 58, 61, 66, 77, 80, 80, 87, 91, 94, 94, 96, 111, 114, 120, 129, 156, 158, 160, 162, 169, 171, 191, 196, 196, 202, 218, 224], "q = (0, 0, 1/2)": [13, 13, 28, 28, 39, 39, 61, 61, 69, 69, 78, 78, 82, 82, 87, 87, 89, 89, 92, 92, 107, 107, 117, 117, 157, 157, 167, 167, 170, 170, 194, 194, 206, 206, 218, 218], "q = (1, 0, 1/2) ≡ (0, 1, 1/2)": [28, 28, 49, 49, 51, 51, 54, 54, 58, 58, 67, 67, 74, 74, 86, 86, 92, 92, 94, 94, 108, 108, 123, 123, 157, 157, 165, 165, 170, 170, 187, 187, 213, 213, 214, 214], "q = (1/2, 1/2, 0)": [40, 43, 50, 56, 58, 59, 63, 69, 69, 72, 77, 81, 82, 83, 86, 89, 91, 93, 101, 110, 112, 114, 125, 128, 151, 153, 154, 158, 171, 171, 184, 194, 194, 201, 213, 214], "q = (1/2, 1/2, 1/2)": [42, 42, 53, 53, 59, 59, 70, 70, 72, 72, 79, 79, 84, 84, 86, 86, 89, 89, 102, 102, 113, 113, 126, 126, 153, 153, 162, 162, 165, 165, 186, 186, 207, 207, 209, 209]}, "dispersion_cm-1": {"(ζ, 0, 0)": {"ζ = 0": [0, 0, 0, 29, 42, 46, 47, 58, 69, 76, 78, 78, 80, 81, 82, 86, 91, 92, 94, 96, 106, 113, 114, 119, 157, 159, 162, 168, 169, 191, 193, 194, 195, 203, 211, 220], "ζ = 1/2*": [40, 43, 55, 56, 57, 58, 61, 63, 65, 79, 81, 81, 82, 83, 85, 87, 90, 93, 102, 109, 111, 114, 125, 128, 151, 153, 154, 158, 171, 172, 184, 194, 194, 201, 213, 214], "ζ = 1": [-11, 34, 40, 43, 53, 55, 56, 58, 58, 58, 61, 66, 77, 80, 80, 87, 91, 94, 94, 96, 111, 114, 120, 129, 156, 158, 160, 162, 169, 171, 191, 196, 196, 202, 218, 224]}, "(0, ζ, 0)": {"ζ = 0": [0, 0, 0, 29, 42, 46, 47, 58, 69, 75, 78, 78, 80, 81, 82, 86, 86, 94, 96, 103, 106, 113, 119, 120, 156, 157, 159, 164, 169, 170, 191, 194, 203, 203, 211, 225], "ζ = 1/2*": [-3, 26, 31, 34, 40, 47, 50, 59, 64, 67, 70, 74, 79, 81, 83, 87, 89, 95, 95, 96, 111, 112, 118, 126, 156, 157, 159, 163, 169, 171, 191, 194, 200, 203, 215, 224], "ζ = 1": [-11, 34, 40, 43, 53, 55, 56, 58, 58, 58, 61, 66, 77, 80, 80, 87, 91, 94, 94, 96, 111, 114, 120, 129, 156, 158, 160, 162, 169, 171, 191, 196, 196, 202, 218, 224]}, "(0, 0, ζ)": {"ζ = 0": [0, 0, 0, 32, 42, 46, 47, 58, 69, 75, 78, 78, 81, 82, 86, 86, 87, 91, 94, 96, 106, 113, 114, 119, 156, 157, 162, 168, 169, 170, 191, 195, 203, 208, 216, 220], "ζ = 1/4*": [4, 15, 18, 30, 40, 42, 52, 63, 67, 74, 78, 79, 80, 81, 86, 88, 89, 90, 94, 94, 106, 109, 116, 118, 156, 157, 164, 168, 169, 170, 192, 195, 204, 208, 216, 219], "ζ = 1/2": [13, 13, 28, 28, 39, 39, 61, 61, 69, 69, 78, 78, 82, 82, 87, 87, 89, 89, 92, 92, 107, 107, 117, 117, 157, 157, 167, 167, 170, 170, 194, 194, 206, 206, 218, 218]}}, "density_of_states": {"bin_width_cm-1": 20, "percent_of_modes": [1, 5, 13, 15, 20, 9, 4, 8, 9, 7, 10, 0], "percent_imaginary": "<0.1"}, "mean_frequency_cm-1": null, "zero_point_energy_meV_per_atom": null, "vibrational_entropy_J_per_K_mol_atoms": null, "isochoric_heat_capacity_J_per_K_mol_atoms": null}, "structure": {"cell": {"a": 4.559, "b": 15.016, "c": 11.677}, "sites": [["Ba", "4c", 0, 0.2487, 0.25], ["Ca", "4a", 0, 0, 0], ["Mn", "4c", 0, 0.532, 0.25], ["Te", "4c", 0, 0.9273, 0.25], ["Te", "8f", 0, 0.3604, 0.565]], "relaxed_in": "r²SCAN+rVV10", "starting_structure": "a calculated one from the Open Quantum Materials Database"}, "ground_state": {"method": "r²SCAN+rVV10", "program": "our DFT code", "energy_above_hull_meV_per_atom": 10, "magnetic_order": "antiferromagnetic"}, "notes_on_the_results": {"notes": ["There are imaginary modes at 1 of the 8 wavevectors that were calculated. The lowest calculated mode is 11i cm⁻¹ at the zone-boundary point q = (1, 0, 0) ≡ (0, 1, 0). It has 56% of its kinetic energy on Te and 33% on Ba, and moves the atoms mostly along c. Ba moves furthest. So the crystal would probably distort at 0 K, unless zero-point motion prevents it. Heat can make such a structure stable, which harmonic phonons can't show.", "The sums over the modes don't count as values, since they need every mode to be real. With every imaginary mode taken as a real one of the same size, the sums over the zone give a mean frequency of 112 cm⁻¹, a zero-point energy of 20.9 meV per atom, and at 298 K an entropy of 44.1 and a heat capacity of 24.2 J/(K·mol of atoms). The lowest gap in the spectrum runs from 129 to 151 cm⁻¹.", "The forces are those of its calculated antiferromagnetic order at 0 K.", "The remaining notes are on the crystal's structure and ground state.", "The ground state's band edges weren't searched for again with spin–orbit coupling, so its gap with that may be too wide."]}, "run_times": {"this_property": ["Our DFT code, r²SCAN+rVV10 single point, 97 runs (spin-polarised): from 34 s (24 atoms, 32 k-points) to 2.2 min (48 atoms, 16 k-points) on 16 vCPUs (AMD EPYC), summing to 1.8 h.", "Our DFT code, PBEsol+U single point (24 atoms, 12 k-points, spin-polarised): 36 s on 4 vCPUs (AMD EPYC).", "Our DFT code, PBEsol+U single point (24 atoms, 60 k-points, spin-polarised): 25 s on 16 vCPUs (AMD EPYC).", "Our DFT code, PBEsol+U relaxation (24 atoms, 12 k-points, spin-polarised, 5 steps): 20 s on 16 vCPUs (AMD EPYC).", "Our DFT code, PBEsol+U single point with band energies, 2 runs (24 atoms, 60 k-points, spin-polarised): 47 s (bands at 26 k-points) and 97 s (bands at 63 k-points) on 16 vCPUs (AMD EPYC).", "Our DFT code, PBEsol+U DFPT permittivity and Born charges with their ground state (24 atoms, 36 k-points, further k-points of its own for the field's response, spin-polarised): 4.2 min on 16 vCPUs (AMD EPYC).", "phonopy, phonon spectrum and thermal properties from given force constants (12 atoms): 3 s on 4 vCPUs (AMD EPYC).", "phonopy, phonon density of states from given force constants (12 atoms): 2 s on 4 vCPUs (AMD EPYC).", "phonopy, phonon dispersion from given force constants (12 atoms): 2 s on 4 vCPUs (AMD EPYC).", "Together these used 30 vCPU-hours."]}}